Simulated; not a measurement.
{"formula": "HfTiCu4Al2", "space_group": "P4/mmm", "property": "relaxed structure and formation energy", "method": {"name": "r²SCAN", "program": "dft", "known_error": "On alloys and other crystals with few anions or none in our tests, it missed measured formation enthalpies by 0.05 eV per atom and volumes by 1.5% on average. Its competing phases and elements may have used any of our builds. Put on one zero, their energies agreed within 0.13 meV per atom in nine of ten, but about one magnetic run in fifty ended in another state."}, "notes": ["A learned potential took the relaxation's first steps, and DFT finished it. No distortion of lower symmetry was looked for, except any that an order of spins or orbitals brings, so the crystal may be unstable against one.", "The values with spin–orbit coupling rest on a further run, with no atom moved. All the others leave it out.", "The hull is built from a list of measured and predicted phases of these elements, in the same method. Most of those were relaxed by a learned potential and then loosely by DFT, which in a few left the potential's cell as it was.", "In our tests the cohesive energies of 22 transition metals missed by 0.4 eV per atom on average, and a compound carries its elements' errors in proportion.", "The states at the Fermi level are averaged over about 0.1 eV.", "A label such as Al1 counts that element's sites, in the structure's order.", "The formation energy is relative to hcp Hf, ω-Ti (lower in r²SCAN than its usual form), fcc Cu and fcc Al.", "Our list of phases has no other structure of this formula, so none was compared."], "structure": {"cell": {"a": 4.294, "c": 6.075}, "sites": [["Hf", "1a", 0, 0, 0], ["Ti", "1d", 0.5, 0.5, 0.5], ["Cu", "4i", 0, 0.5, 0.2626], ["Al", "1b", 0, 0, 0.5], ["Al", "1c", 0.5, 0.5, 0]], "relaxed_in": "r²SCAN", "before_relaxation": {"source": "a calculated one from the Open Quantum Materials Database", "space_group": "P4/mmm", "cell": {"a": 4.304, "c": 6.092}, "sites": [["Hf", "1a", 0, 0, 0], ["Ti", "1d", 0.5, 0.5, 0.5], ["Cu", "4i", 0, 0.5, 0.2628], ["Al", "1b", 0, 0, 0.5], ["Al", "1c", 0.5, 0.5, 0]]}}, "values": {"formation_energy_eV_per_atom": -0.343, "energy_above_hull_meV_per_atom": 14, "cohesive_energy_eV_per_atom": 4.57, "band_gap_eV": 0.0, "states_at_fermi_level_per_eV_per_atom": 0.34, "unenhanced_sommerfeld_coefficient_mJ_per_K2_per_mol_of_atoms": 0.81, "density_g_per_cm3": 7.92, "volume_Å3_per_atom": 14.0, "magnetic_order": "none", "formation_energy_with_spin_orbit_eV_per_atom": -0.343, "band_gap_with_spin_orbit_eV": 0.0, "states_at_fermi_level_with_spin_orbit_per_eV_per_atom": 0.34, "dimensions_of_bonding": 3, "is_polar": false, "nearest_neighbours_Å": {"Cu–Al": 2.59, "Ti–Cu": 2.59, "Hf–Cu": 2.67}, "neighbours": {"Hf": "8 Cu at 2.67 Å and 6 Al at 3.04 Å", "Ti": "8 Cu at 2.59 Å and 6 Al at 3.04 Å", "Cu": "2 Ti at 2.59 Å, 4 Al (2 at 2.59 and 2 at 2.67 Å), 2 Hf at 2.67 Å and 5 Cu (1 at 2.88 and 4 at 3.04 Å)", "Al1": "8 Cu at 2.59 Å, 4 Ti at 3.04 Å and 2 Hf at 3.04 Å", "Al2": "8 Cu at 2.67 Å, 4 Hf at 3.04 Å and 2 Ti at 3.04 Å"}, "lowest_mixture_of_other_formulas": [{"formula": "Hf6Cu16Al7", "space_group": "Fm-3m", "share_of_atoms": 0.604, "formation_energy_eV_per_atom": -0.364, "structure_is_by_analogy": true}, {"formula": "TiCuAl", "space_group": "Cmcm", "share_of_atoms": 0.188, "formation_energy_eV_per_atom": -0.401, "structure_is_from": "our own calculations"}, {"formula": "Ti2Cu3Al", "space_group": "P6_3/mmc", "share_of_atoms": 0.125, "formation_energy_eV_per_atom": -0.276, "structure_is_from": "Alexandria"}, {"formula": "Cu2TiAl", "space_group": "Fm-3m", "share_of_atoms": 0.083, "formation_energy_eV_per_atom": -0.337, "structure_is_from": "the Materials Project"}], "energy_above_that_mixture_meV_per_atom": 14}, "notes_on_the_results": {"notes": ["No lower state came from starting with parallel or opposed spins."]}, "run_times": {"relaxation_and_ground_state": ["The learned potential PET-MAD, first guess at the structure, which DFT may not use (8 atoms): 14 s on 4 vCPUs (AMD EPYC).", "r²SCAN single point, 10 runs: from 8 s (8 atoms, 96 k-points, spin-polarised) to 34 s (16 atoms, 128 k-points, spin-polarised, light settings) on 4 vCPUs (AMD EPYC), summing to 3.0 min.", "r²SCAN relaxation (8 atoms, 360 k-points, 5 steps): 16 s on 4 vCPUs (AMD EPYC).", "r²SCAN relaxation (8 atoms, 768 k-points, 4 steps): 10 s on 16 vCPUs (AMD EPYC).", "r²SCAN single point with band energies (8 atoms, 392 k-points, bands at 193 k-points): 14 s on 4 vCPUs (AMD EPYC).", "r²SCAN single point with density of states (8 atoms, 245 k-points, 1,960-point k-mesh for the density of states): 12 s on 4 vCPUs (AMD EPYC).", "r²SCAN+SOC single point with density of states (8 atoms, 245 k-points, 1,960-point k-mesh for the density of states): 23 s on 16 vCPUs (AMD EPYC).", "Together these used 25 vCPU-minutes."]}}